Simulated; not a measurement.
{"formula": "Zr5Si3", "space_group": "P6_3/mcm", "property": "surface energy and work function", "of": {"face": "(0 0 0 1)", "termination": "half a plane of Zr, with Zr3Si3 at 1.39 Å beneath it as cut"}, "method": {"name": "r²SCAN on a slab", "program": "dft", "known_error": "In our r²SCAN tests, work functions were 0.2 eV too low on average and up to 0.7 (37 faces of 16 crystals), and five elements' mean surface energies within 21% of measurement; compounds' are untested."}, "notes": ["The surface stress is rough: in our test on one face of a metal, it went from 0.8 to 1.9 N/m with the mesh and the thickness.", "The cut leaves half of one plane on each side, and a face that ends in a whole plane can have very different values.", "The cut breaks 25.3 Zr–Zr (2.79 to 3.45 Å) and 21.7 Zr–Si (2.84 to 2.99 Å) bonds per nm², for the two new faces together.", "The slab is bare and stoichiometric. A learned potential (PET-OMat) chose its cut and starting positions, from which r²SCAN relaxed it. A reconstruction may have been missed, and no other thickness was tried."], "values": {"surface_energy_J_per_m2": 1.89, "work_function_eV": 3.24, "tensile_surface_stress_averaged_over_directions_N_per_m": 1.8, "outer_atoms_move_out_from_slab_middle_A": {"Zr": -0.06}}, "structure": {"cell": {"a": 7.997, "c": 5.573}, "sites": [["Zr", "4d", "1/3", "2/3", 0], ["Zr", "6g", 0.2543, 0, 0.25], ["Si", "6g", 0.6112, 0, 0.25]], "relaxed_in": "r²SCAN", "starting_structure": "a measured one from the Crystallography Open Database", "slab": {"atoms": 64, "thickness_A": 11.1, "surface_cell": {"a": 8.0, "b": 13.85, "gamma": 90.0}}}, "ground_state": {"method": "r²SCAN", "program": "dft", "energy_above_hull_meV_per_atom": 22, "magnetic_order": "none"}, "notes_on_the_results": {"notes": ["Another cut of this face gives 1.88 J/m², as the mean of its two sides."]}, "run_times": {"this_property": ["The learned potential PET-OMat, screening and relaxations of candidate slabs, 3 runs (at most 112 atoms): from 47 s (1 face) to 2.4 min (11 faces) on 16 vCPUs, summing to 4.2 min.", "r²SCAN relaxation in a fixed cell, 5 runs (cell with vacuum): from 2.1 min (32 atoms, 25 k-points, 5 steps) to 16 min (48 atoms, 20 k-points, 6 steps) on 16 vCPUs, summing to 38 min.", "r²SCAN single point, 9 runs: from 7 s (16 atoms, 588 k-points) to 2.0 min (48 atoms, 42 k-points, cell with vacuum) on 16 vCPUs (AMD EPYC), summing to 8.3 min.", "Together these used 14 vCPU-hours.", "These runs were for 5 cuts of its faces together."]}}